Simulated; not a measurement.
{"material": "Al2Ca", "space_group": "Fd-3m (227)", "method": "Plane-wave PAW DFT in our DFT code, on a perfect, fully ordered crystal, which may really be disordered, or stable only at another pressure or temperature. The main method, r²SCAN, relaxed it at 0 K within its space group, and searched its primitive cell for a lower electronic or magnetic state. Its Fermi surface is in r²SCAN, PBEsol, LAK (the meta-GGA of Lebeda, Aschebrock and Kümmel) and HSE06, all from that structure and any moments, with no further search. Spin–orbit coupling is left out unless it's named. The interpolated bands were cut into sheets at a row of energies, for a thermal mean at 295 K, and Chambers's formula was summed over the electrons' semiclassical orbits on them, without magnetic breakdown. Except in any section on phonons, the scattering isn't calculated. Every state is assumed to have either the same mean free path λ or the same relaxation time, whose size then cancels from the weak-field Hall coefficient.", "definitions": "The Hall tensor R is that of E = (R B) × J, and is negative for electrons. Its mean is a third of its trace. The Hall density is 1/|eR|, from that mean, and counts the carriers only for a single round pocket. ρλ is the resistivity times an equal path, and its mean is that of the mean conductivity. The Hall mobility is the size of the mean R over the mean resistivity, so in an anisotropic metal it mixes directions. It's left out where the anisotropy is extreme, or puts it above the mobility for every choice of axes. The ballistic conductance is per area of the named plane. x lies along a, y in the plane of a and b, and z at right angles to both.", "tests": "Our tests, as shares of a Hall tensor's largest component (or of 0.5e-10 m³/C, if that is more), for assumed scattering: in the main method, finer meshes and sheets moved about 4,000 metals' tensors at 0 K by a median 0.3%, about one in 100 by over 10%, and the worst by 56%. Our own sum over the triangles stands in for the orbits where the usual sheets failed, where ρλ differs over tenfold between directions, or where the tensors at 0 and 295 K lie very far apart. In PBEsol, VASP with BoltzTraP2 repeated 131 cells of up to 8 atoms within a median 2.5% for equal paths and 5% for equal times, though a tenth were over about 20% off, and the worst 73%. The finer settings moved the mean transverse magnetoresistance at 100 T nm by a median 0.3% of itself and up to 20%, where it's over 0.001%. HSE06's k-mesh is twice as coarse as the others', and neither it nor the phonons' meshes were tested.", "lab_check": "Our Hall coefficients missed their lab check, which was fixed beforehand for equal paths. In 15 nonmagnetic compounds at room temperature, two of them silicides and none an aluminide, the main method's differed from the measured ones by a median 59%, with one sign wrong, and 5 of 14 elements' signs were wrong too. For equal times the compounds' differed by 57%, with no sign wrong. With the phonons' own scattering they differed by 39%, with no sign wrong, in the 14 that gave a value. Most of the measurements are of films or were read off figures, and three doubtful ones were left out. Other studies of three of our worst misses, which we looked for only afterwards, differ from those used by up to tenfold and lie nearer to ours, so these figures may overstate our errors up to twofold.", "series": ["Crystals in Fd-3m with 4 Al and 2 X in the primitive cell: Hall coefficients", "Crystals in Fd-3m with 2 Ca and 4 X in the primitive cell: Hall coefficients"], "doubts": ["Some of these results are doubtful; see the notes after them."], "with_the_phonons'_scattering": "Its phonons weren't calculated, so its stability is unchecked too.", "Hall_coefficient_at_295_K_for_assumed_scattering_1e-10_m3_C": {"r²SCAN": {"equal_mean_free_paths": 3.18, "equal_relaxation_times": 1.95}, "PBEsol": {"equal_mean_free_paths": 3.14, "equal_relaxation_times": 1.8}, "LAK": {"equal_mean_free_paths": 3.15, "equal_relaxation_times": 1.93}, "HSE06": {"equal_mean_free_paths": 3.03, "equal_relaxation_times": 1.77}}, "its_mean_for_equal_paths": {"sign": "All 4 methods with a value have it positive, though they share that assumption.", "range_across_methods_1e-10_m3_C": 0.15, "as_percent_of_their_mean_size": 4.8}, "from_that_mean": {"r²SCAN": {"sign": "as of holes", "Hall_density_1e22_per_cm3": 1.96, "Hall_density_per_atom": 0.416, "Hall_mobility_for_each_nm_of_path_cm2_V_s": 2.72}, "PBEsol": {"sign": "as of holes", "Hall_density_1e22_per_cm3": 1.99, "Hall_density_per_atom": 0.422, "Hall_mobility_for_each_nm_of_path_cm2_V_s": 2.75}, "LAK": {"sign": "as of holes", "Hall_density_1e22_per_cm3": 1.98, "Hall_density_per_atom": 0.42, "Hall_mobility_for_each_nm_of_path_cm2_V_s": 2.69}, "HSE06": {"sign": "as of holes", "Hall_density_1e22_per_cm3": 2.06, "Hall_density_per_atom": 0.437, "Hall_mobility_for_each_nm_of_path_cm2_V_s": 2.64}}, "by_band_in_r²SCAN_for_equal_paths": {"about": "The bands near the Fermi level, upwards in energy, but for those with next to no part. Two that a screw axis sticks together on a face of the zone count as one.", "bands": [{"percent_of_the_conductivity": 10.6, "part_of_the_mean_Hall_coefficient_1e-10_m3_C": 0.996}, {"percent_of_the_conductivity": 52.4, "part_of_the_mean_Hall_coefficient_1e-10_m3_C": 3.87}, {"percent_of_the_conductivity": 25.3, "part_of_the_mean_Hall_coefficient_1e-10_m3_C": -1.05}, {"percent_of_the_conductivity": 11.7, "part_of_the_mean_Hall_coefficient_1e-10_m3_C": -0.632}]}, "magnetoresistance": {"about": "The rise of the resistivity in a field, in % and to no finer than 0.001, for equal paths. It depends only on the field times the path. A mean is over fields and currents along x, y and z. These values have no lab check.", "transverse_mean": {"r²SCAN": {"100 T nm": 1.6, "1000 T nm": 46.0}, "PBEsol": {"100 T nm": 1.6, "1000 T nm": 46.0}, "LAK": {"100 T nm": 1.6, "1000 T nm": 45.0}, "HSE06": {"100 T nm": 1.6, "1000 T nm": 46.0}}, "longitudinal_mean": {"r²SCAN": {"100 T nm": 0.69, "1000 T nm": 13.0}, "PBEsol": {"100 T nm": 0.74, "1000 T nm": 14.0}, "LAK": {"100 T nm": 0.7, "1000 T nm": 13.0}, "HSE06": {"100 T nm": 0.74, "1000 T nm": 14.0}}}, "Fermi_surface": {"r²SCAN": {"rho_lambda_1e-16_ohm_m2": 11.7, "mean_speed_1e5_m_s": 8.63, "ballistic_conductance_1e15_S_m2": {"(001)": 0.649, "(110)": 0.642, "(111)": 0.599}}, "PBEsol": {"rho_lambda_1e-16_ohm_m2": 11.4, "mean_speed_1e5_m_s": 8.04, "ballistic_conductance_1e15_S_m2": {"(001)": 0.663, "(110)": 0.661, "(111)": 0.614}}, "LAK": {"rho_lambda_1e-16_ohm_m2": 11.7, "mean_speed_1e5_m_s": 8.83, "ballistic_conductance_1e15_S_m2": {"(001)": 0.649, "(110)": 0.642, "(111)": 0.598}}, "HSE06": {"rho_lambda_1e-16_ohm_m2": 11.5, "mean_speed_1e5_m_s": 9.78, "ballistic_conductance_1e15_S_m2": {"(001)": 0.662, "(110)": 0.658, "(111)": 0.611}}}, "at_0_K": {"Hall_coefficient_1e-10_m3_C": {"r²SCAN": {"equal_mean_free_paths": 3.19, "equal_relaxation_times": 1.95}}, "largest_change_of_a_component_with_finer_meshes_and_sheets_in_r²SCAN": {"equal_mean_free_paths": {"1e-10_m3_C": 0.003, "percent_of_the_largest_component": 0.1}, "equal_relaxation_times": {"1e-10_m3_C": 0.005, "percent_of_the_largest_component": 0.3}}}, "copper_calculated_likewise": {"Hall_coefficient_at_295_K_1e-10_m3_C": {"with_the_phonons'_scattering": {"r²SCAN": -0.399, "PBEsol": -0.389, "RPBE": -0.477}, "equal_mean_free_paths": {"r²SCAN": -0.357, "PBEsol": -0.358, "LAK": -0.35, "HSE06": -0.375}, "equal_relaxation_times": {"r²SCAN": -0.452, "PBEsol": -0.453, "LAK": -0.444, "HSE06": -0.472}}, "transverse_magnetoresistance_at_100_T_nm_percent": {"r²SCAN": 0.027, "PBEsol": 0.027, "LAK": 0.027, "HSE06": 0.028}}, "structure_in_r²SCAN": {"conventional_cell": {"lengths_A": [7.9829, 7.9829, 7.9829], "angles_deg": [90.0, 90.0, 90.0]}, "primitive_vectors_A": [[0.0, 3.9915, 3.9915], [3.9915, 0.0, 3.9915], [3.9915, 3.9915, 0.0]], "fractional_sites": [["Ca", 0.5, 0.5, 0.5], ["Ca", 0.75, 0.75, 0.75], ["Al", 0.125, 0.125, 0.125], ["Al", 0.625, 0.125, 0.125], ["Al", 0.125, 0.625, 0.125], ["Al", 0.125, 0.125, 0.625]]}, "notes_on_the_results": {"doubts": ["In HSE06 the program warned of a possible lower state, with a gap or unpaired spins, though true metals can get that warning too. None was searched for."]}, "run_times": ["r²SCAN relaxation of the crystal, with a search for lower electronic states, in our DFT code (6 atoms): 35 s on 16 vCPUs (AMD EPYC).", "r²SCAN Fermi sheets at 295 K, with their orbits in a magnetic field, in our DFT code (6 atoms): 177 s on 16 vCPUs (AMD EPYC).", "r²SCAN Fermi sheets at 0 K, with their orbits in a magnetic field, in our DFT code, 2 runs (6 atoms): 19 to 49 s each on 16 vCPUs (AMD EPYC, Intel Xeon).", "PBEsol Fermi sheets at 295 K, with their orbits in a magnetic field, in our DFT code (6 atoms): 153 s on 16 vCPUs (Intel Xeon).", "LAK Fermi sheets at 295 K, with their orbits in a magnetic field, in our DFT code (6 atoms): 111 s on 16 vCPUs (Intel Xeon).", "HSE06 Fermi sheets at 295 K, with their orbits in a magnetic field, in our DFT code (6 atoms): 130 s on 16 vCPUs (AMD EPYC)."]}